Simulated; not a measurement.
{"material": "amorphous SiO₂/largely crystalline HfO₂ with an oxide layer of 75% P and 25% Sr", "family": "dipole layers between amorphous silica and largely crystalline hafnia", "design": {"dopant": "Sr", "codopant": "P", "share": 75}, "added_cations_1e14_per_cm2": {"P": 5.44, "Sr": 1.81}, "method": "Learned potentials made this structure. NEP89 quenched the two films, and PET-MAD relaxed them, and then, with every mass set to 25 u, melted the middle of the stack at 5000 K, held it at 3200 K for 4.5 ps, cooled it to 1400 K in 9 ps and then to 100 K, and relaxed it. r²SCAN at 500 eV (PAW, Γ point, dipole correction) then relaxed it for up to 12 steps, towards 0.12 eV/Å. Atoms tagged 0 stayed where the potentials put them, and those tagged 2 moved as one body. The undoped stacks' and crystalline oxides' values were calculated beforehand in the DFT code, with the same PAW files. A threshold shift is the vacuum step of a blank, which is the same stack with a layer of HfO₂, less this stack's. In trials with P alone, no chain of bonds joined the silica to the hafnia in 3 of 16 cells. The shift of such a cell is that of two separate faces with the oxide between them, and not of a bonded gate stack.", "check_against_measurements": "This method missed its check: for six elements, differences between mean shifts were 0.32 V off, where 0.25 was allowed and predicting no change gives 0.44. That supports a large change's direction, and not its size. The other quantities are unchecked. No measured shift was compared for P. Measured with Sr alone, in other stacks: the most negative of five caps of unknown dose (Kirsch et al., Applied Physics Letters, 2008), whose shifts were 0.25 to 0.6 V in size (Sivasubramani et al., VLSI Symposium 2007).", "limits": "There is no silicon channel, gate metal or fixed charge, and the layer was put at the interface by hand. The potentials have no explicit long-range electrostatics. PET-MAD's energies favour large dipoles more than r²SCAN's do, so it probably exaggerates differences between layers. The slab's free faces can set its gap. The melt's height is fixed by an assumed volume for each oxide, which the added thickness mostly repeats.", "note": "This is one small glass. Its step scatters from glass to glass by 0.6 to 1.2 V, depending on the layer, so only the mean of many is a prediction. A state's shares are as the DFT code divides it among the atoms, and another division would give other shares.", "zero_of_the_shifts": "The blank only adds HfO₂ to HfO₂, which should shift nothing, yet its vacuum step lies 0.26 ± 0.05 V from that of the stack with no layer, for an unknown cause. So the zero of these shifts is unsure by about that much, and those from the blank were mostly more negative than the measured ones.", "threshold_shift_of_all_cells_V": {"mean": -0.526, "standard_error": 0.096, "cells": 126, "mean_from_the_stack_with_no_layer": -0.262}, "r2SCAN": {"vacuum_step_hafnia_less_silica_eV": -0.511, "slab_gap_eV": 4.387, "highest_filled_state_shares": {"O": 0.95, "Si": 0.0, "Hf": 0.05, "P": 0.0, "Sr": 0.0}, "lowest_empty_state_shares": {"O": 0.39, "Si": 0.0, "Hf": 0.61, "P": 0.0, "Sr": 0.0}, "threshold_shift_V": -1.351, "largest_force_left_eV_per_angstrom": 0.482, "dopants": {"P": {"effective_coordination_number": 3.89, "oxygen_bond_angstrom": 1.537, "share_of_its_oxygens_on_Si": 0.09, "share_of_its_oxygens_on_Hf": 0.59}, "Sr": {"effective_coordination_number": 4.4, "oxygen_bond_angstrom": 2.478, "share_of_its_oxygens_on_Si": 0.0, "share_of_its_oxygens_on_Hf": 0.44}}, "Si_O_Si_bridges": 47, "oxygens_on_one_Si": 2, "O_O_bonds": 0}, "structure_from_the_learned_potentials": {"cell_angstrom": [10.5, 10.5, 30.0], "elements": "O O O O Si O Si O O O O O Si O O Si Si Si O Si Si O O O Si O Si O O Si O O O Si O O O O O Si Si O O Si O O O O O Si Si O O O O O O Si Si O Si O O O Si Si O O Si O O Si O Hf Hf O O O O O O O O O O O O Hf O O Hf Hf O O O Hf Hf O O Hf O Hf Hf O Hf Hf Hf Hf O O Hf O Hf O O O O O O O O O O Hf O O O O Hf Hf Hf Hf O O O O Hf O Hf O O Hf O O O P O O O O O Sr O Sr P O O O O O P P O O O P O P O", "tags": "0100111100100001010001101111000100100000111011001000101111110001101011012121122222111221122212221112111211211122221211112111212221121222222121111111111111111111111111111", "positions_angstrom": [[7.958, 3.794, 7.613], [6.074, 8.576, 10.054], [5.118, 6.359, 5.313], [9.864, 5.05, 6.062], [2.902, 9.65, 9.574], [0.941, 2.817, 9.832], [3.256, 4.381, 10.866], [6.78, 10.288, 11.904], [9.252, 0.925, 7.764], [0.346, 1.408, 5.631], [4.761, 4.568, 11.447], [6.62, 9.999, 7.626], [1.799, 3.466, 8.575], [5.679, 4.941, 7.401], [5.818, 0.955, 5.454], [10.288, 7.872, 13.228], [1.825, 1.175, 6.308], [6.131, 8.858, 11.648], [1.164, 7.209, 6.519], [4.845, 2.131, 6.004], [5.746, 4.946, 5.769], [6.44, 3.797, 9.652], [6.523, 2.453, 11.768], [1.703, 10.051, 6.314], [1.758, 1.882, 10.925], [4.762, 8.994, 12.541], [7.958, 6.493, 11.778], [7.317, 5.008, 11.878], [5.318, 7.782, 7.642], [0.31, 5.913, 7.093], [3.46, 8.271, 5.968], [2.711, 3.023, 11.62], [8.858, 8.914, 8.793], [5.643, 9.071, 8.576], [2.788, 8.501, 10.745], [2.117, 8.838, 8.393], [7.311, 4.863, 5.304], [4.976, 3.59, 5.252], [1.847, 2.175, 7.596], [2.095, 8.552, 6.794], [9.511, 7.51, 9.375], [9.965, 9.406, 12.726], [7.714, 0.874, 9.813], [9.296, 1.217, 6.134], [9.268, 6.727, 12.693], [3.198, 3.971, 9.272], [4.357, 10.012, 8.893], [9.771, 6.56, 8.119], [8.357, 6.792, 10.247], [6.4, 3.652, 8.085], [5.002, 7.804, 6.042], [8.697, 2.614, 5.558], [0.392, 7.513, 10.253], [8.28, 0.032, 5.585], [10.099, 0.028, 10.261], [8.831, 1.264, 12.208], [2.434, 5.802, 11.036], [8.946, 0.048, 9.092], [7.428, 1.161, 11.404], [1.273, 7.501, 12.699], [6.719, 10.214, 5.989], [3.318, 1.574, 5.731], [5.481, 2.404, 7.514], [0.912, 1.19, 12.128], [10.088, 0.3, 11.877], [8.514, 4.124, 6.116], [2.446, 0.61, 10.134], [6.064, 8.851, 5.364], [6.254, 3.968, 11.226], [6.896, 7.603, 12.293], [1.253, 4.799, 7.826], [1.753, 7.295, 11.15], [6.299, 2.424, 22.924], [8.825, 9.436, 20.597], [7.764, 2.422, 24.317], [10.217, 0.636, 21.124], [8.095, 3.972, 19.646], [1.046, 5.925, 22.927], [1.046, 9.429, 22.924], [1.049, 2.428, 22.934], [9.022, 9.438, 22.726], [3.81, 7.678, 24.683], [10.243, 9.536, 19.208], [9.941, 4.255, 21.268], [7.684, 7.674, 20.833], [6.616, 4.17, 24.746], [3.773, 9.439, 22.727], [1.066, 0.702, 19.525], [4.602, 2.412, 16.416], [3.808, 4.176, 24.694], [5.186, 7.673, 23.217], [7.768, 5.922, 24.316], [10.273, 5.529, 18.934], [1.371, 7.677, 24.736], [9.024, 2.426, 22.735], [5.18, 0.675, 23.216], [8.338, 4.698, 17.724], [5.014, 9.42, 19.243], [9.025, 1.263, 16.026], [10.43, 0.678, 23.219], [4.993, 0.805, 20.992], [6.306, 7.705, 19.314], [3.517, 9.375, 20.597], [6.621, 7.673, 24.742], [3.645, 5.886, 20.714], [6.304, 0.498, 19.391], [7.768, 9.426, 24.313], [3.744, 2.443, 20.487], [7.718, 0.734, 20.764], [2.511, 0.672, 20.947], [2.518, 5.925, 24.313], [6.296, 9.424, 22.927], [2.517, 2.426, 24.321], [9.056, 4.177, 24.69], [2.373, 4.393, 20.251], [1.364, 0.675, 24.745], [2.597, 2.112, 18.847], [4.747, 7.95, 14.748], [2.431, 7.585, 20.646], [0.598, 1.107, 17.421], [9.055, 0.674, 24.691], [10.217, 7.561, 20.866], [4.8, 4.182, 21.106], [8.932, 5.878, 20.532], [6.613, 0.675, 24.742], [6.084, 9.999, 14.542], [3.806, 0.678, 24.69], [1.368, 4.179, 24.748], [10.433, 7.678, 23.214], [9.066, 2.47, 20.588], [0.906, 7.87, 19.138], [10.432, 4.174, 23.222], [7.507, 9.343, 18.919], [9.023, 5.928, 22.73], [9.06, 7.679, 24.683], [3.776, 5.923, 22.73], [2.517, 9.43, 24.311], [3.773, 2.43, 22.735], [5.18, 4.171, 23.221], [7.616, 6.244, 18.786], [6.297, 5.921, 22.931], [1.252, 4.053, 18.637], [5.0, 7.554, 21.001], [8.865, 1.49, 18.555], [5.993, 7.858, 17.012], [4.775, 9.449, 14.056], [8.933, 6.072, 16.295], [4.584, 6.025, 18.779], [0.915, 5.867, 15.82], [6.782, 3.533, 17.115], [2.235, 6.489, 18.236], [7.831, 9.666, 16.181], [3.655, 8.836, 16.842], [2.931, 0.645, 16.527], [4.636, 7.871, 16.311], [10.065, 7.865, 14.859], [5.362, 2.393, 18.912], [6.433, 0.978, 17.347], [4.055, 6.367, 16.381], [3.043, 4.355, 17.486], [10.305, 6.801, 16.084], [5.754, 2.391, 17.344], [0.342, 2.636, 19.677], [3.531, 10.204, 14.356], [2.203, 9.503, 18.998], [9.693, 1.758, 17.264], [9.957, 3.342, 17.262], [3.471, 5.78, 17.698], [10.473, 7.799, 17.257]]}, "structure_after_r2SCAN": {"cell_angstrom": [10.5, 10.5, 30.0], "elements": "O O O O Si O Si O O O O O Si O O Si Si Si O Si Si O O O Si O Si O O Si O O O Si O O O O O Si Si O O Si O O O O O Si Si O O O O O O Si Si O Si O O O Si Si O O Si O O Si O Hf Hf O O O O O O O O O O O O Hf O O Hf Hf O O O Hf Hf O O Hf O Hf Hf O Hf Hf Hf Hf O O Hf O Hf O O O O O O O O O O Hf O O O O Hf Hf Hf Hf O O O O Hf O Hf O O Hf O O O P O O O O O Sr O Sr P O O O O O P P O O O P O P O", "tags": "0100111100100001010001101111000100100000111011001000101111110001101011012121122222111221122212221112111211211122221211112111212221121222222121111111111111111111111111111", "positions_angstrom": [[7.958, 3.794, 7.613], [6.114, 8.631, 10.044], [5.118, 6.359, 5.313], [9.864, 5.05, 6.062], [2.908, 9.645, 9.574], [0.96, 2.826, 9.842], [3.309, 4.365, 10.826], [7.094, 10.144, 11.967], [9.252, 0.925, 7.764], [0.346, 1.408, 5.631], [4.808, 4.522, 11.419], [6.62, 9.999, 7.626], [1.799, 3.466, 8.575], [5.679, 4.941, 7.401], [5.818, 0.955, 5.454], [10.318, 7.856, 13.164], [1.825, 1.175, 6.308], [6.14, 8.892, 11.643], [1.164, 7.209, 6.519], [4.845, 2.131, 6.004], [5.746, 4.946, 5.769], [6.472, 3.738, 9.655], [6.562, 2.382, 11.781], [1.703, 10.051, 6.314], [1.804, 1.887, 10.916], [4.733, 9.349, 12.344], [7.876, 6.502, 11.78], [7.354, 4.966, 11.864], [5.318, 7.782, 7.642], [0.31, 5.913, 7.093], [3.46, 8.271, 5.968], [2.748, 3.03, 11.605], [8.858, 8.914, 8.793], [5.643, 9.071, 8.576], [2.781, 8.485, 10.729], [2.117, 8.838, 8.393], [7.311, 4.863, 5.304], [4.976, 3.59, 5.252], [1.847, 2.175, 7.596], [2.095, 8.552, 6.794], [9.493, 7.504, 9.377], [10.084, 9.4, 12.661], [7.739, 0.856, 9.839], [9.296, 1.217, 6.134], [9.169, 6.811, 12.696], [3.226, 3.934, 9.238], [4.357, 10.012, 8.893], [9.771, 6.56, 8.119], [8.325, 6.825, 10.261], [6.4, 3.652, 8.085], [5.002, 7.804, 6.042], [8.697, 2.614, 5.558], [0.391, 7.489, 10.224], [8.28, 0.032, 5.585], [10.15, 0.039, 10.226], [8.935, 1.302, 12.193], [2.487, 5.785, 10.95], [8.96, 0.044, 9.094], [7.513, 1.112, 11.446], [1.271, 7.373, 12.636], [6.719, 10.214, 5.989], [3.318, 1.574, 5.731], [5.481, 2.404, 7.514], [0.965, 1.207, 12.126], [10.158, 0.302, 11.841], [8.514, 4.124, 6.116], [2.459, 0.614, 10.113], [6.064, 8.851, 5.364], [6.297, 3.902, 11.233], [6.688, 7.507, 12.269], [1.253, 4.799, 7.826], [1.766, 7.254, 11.09], [5.568, 3.172, 22.75], [8.139, 10.197, 20.41], [7.032, 3.17, 24.142], [9.53, 1.365, 20.893], [7.394, 4.637, 19.429], [0.315, 6.673, 22.753], [0.315, 10.177, 22.75], [0.318, 3.176, 22.76], [8.29, 10.186, 22.552], [3.079, 8.426, 24.509], [9.532, 10.195, 18.974], [9.207, 4.981, 21.096], [6.996, 8.422, 20.69], [5.885, 4.918, 24.572], [3.042, 10.187, 22.553], [0.346, 1.462, 19.212], [3.969, 3.066, 16.163], [3.077, 4.924, 24.519], [4.455, 8.421, 23.043], [7.037, 6.669, 24.141], [9.603, 6.247, 18.831], [0.64, 8.425, 24.562], [8.293, 3.173, 22.56], [4.449, 1.423, 23.042], [7.638, 5.39, 17.589], [4.303, 10.141, 19.106], [8.366, 1.968, 15.771], [9.699, 1.426, 23.044], [4.248, 1.548, 20.835], [5.628, 8.44, 19.216], [2.795, 10.184, 20.441], [5.89, 8.42, 24.568], [2.923, 6.645, 20.542], [5.546, 1.244, 19.27], [7.037, 10.174, 24.139], [2.966, 3.255, 20.27], [7.018, 1.509, 20.56], [1.772, 1.493, 20.671], [1.787, 6.673, 24.139], [5.564, 10.172, 22.753], [1.786, 3.174, 24.147], [8.325, 4.924, 24.516], [1.694, 5.072, 20.079], [0.633, 1.423, 24.571], [1.862, 2.925, 18.565], [4.198, 8.626, 14.593], [1.718, 8.381, 20.606], [0.003, 1.856, 17.069], [8.324, 1.422, 24.517], [9.512, 8.306, 20.738], [4.087, 4.952, 20.93], [8.256, 6.617, 20.366], [5.882, 1.423, 24.568], [5.792, 10.511, 14.371], [3.075, 1.426, 24.515], [0.636, 4.927, 24.574], [9.702, 8.426, 23.04], [8.417, 3.194, 20.41], [0.266, 8.579, 19.08], [9.701, 4.922, 23.048], [6.785, 10.104, 18.799], [8.292, 6.675, 22.556], [8.329, 8.427, 24.509], [3.044, 6.67, 22.556], [1.786, 10.177, 24.137], [3.042, 3.178, 22.561], [4.449, 4.919, 23.047], [6.98, 6.998, 18.603], [5.566, 6.668, 22.757], [0.642, 4.797, 18.338], [4.295, 8.278, 20.856], [8.347, 2.058, 18.318], [5.294, 8.674, 16.906], [4.519, 10.008, 13.774], [8.474, 6.682, 16.128], [4.096, 6.805, 18.648], [0.395, 5.991, 16.405], [6.042, 4.293, 16.956], [1.743, 7.122, 18.387], [7.227, 10.416, 16.317], [3.044, 9.813, 16.496], [2.255, 1.47, 15.811], [3.984, 8.736, 16.145], [10.289, 7.838, 14.773], [4.588, 3.126, 18.715], [5.798, 1.75, 17.238], [3.268, 7.302, 16.316], [2.665, 5.107, 17.387], [9.949, 7.146, 16.159], [5.05, 3.121, 17.178], [-0.353, 3.414, 19.432], [3.314, 10.869, 13.771], [1.504, 10.209, 18.848], [9.06, 2.459, 16.999], [9.212, 4.032, 17.044], [2.956, 6.542, 17.634], [10.103, 8.337, 17.108]]}, "run_times": ["melt and quench of 2 cells with the learned potential PET-MAD, 64 runs (169 atoms): 3,320 to 8,867 s each on 4 vCPUs (AMD EPYC).", "r²SCAN relaxation, 127 runs (169 atoms): 142 to 1,340 s each on 16 vCPUs (AMD EPYC, Intel Xeon).", "HSE06 single point, 4 runs (169 atoms): 420 to 1,516 s each on 16 vCPUs (AMD EPYC, Intel Xeon)."]}